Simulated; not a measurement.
{"formula": "RbIn(PO4)(OH)", "space_group": "P4_32_12", "property": "spin–orbit splittings at the band edges", "method": {"name": "r²SCAN with spin–orbit coupling", "program": "dft", "known_error": "In our tests on 11 semiconductors with no atom heavier than tellurium, r²SCAN's split-off energies were typically 5% under the measured ones (in Carrier and Wei, arXiv:cond-mat/0403409), while its gaps are usually too narrow, and its spin splittings have had only one test against measurement (Sakano et al., arXiv:1205.3005)."}, "notes": ["The bands, and so the gap, were made self-consistent with spin–orbit coupling, with no atom moved.", "Coordinates of k are in the reciprocal axes of the conventional cell.", "The remaining notes are on the crystal's structure and ground state.", "The gap in r²SCAN is typically 20 to 30% too narrow, by our tests."], "structure": {"cell": {"a": 9.419, "c": 11.254}, "sites": [["Rb", "8b", 0.0169, 0.3148, 0.4561], ["In", "4a", 0.1525, 0.1525, 0], ["In", "4a", 0.5984, 0.5984, 0], ["H", "8b", 0.0513, 0.8815, 0.6544], ["P", "8b", 0.1597, 0.6847, 0.4964], ["O", "8b", 0.0023, 0.3277, 0.0099], ["O", "8b", 0.0118, 0.046, 0.124], ["O", "8b", 0.0372, 0.2795, 0.7182], ["O", "8b", 0.1994, 0.7854, 0.3925], ["O", "8b", 0.225, 0.7486, 0.6109]], "relaxed_in": "r²SCAN", "starting_structure": "a measured one from the Crystallography Open Database"}, "values": {"r²SCAN_gap_without_the_coupling_eV": 4.28, "r²SCAN_gap_with_the_coupling_eV": 4.28, "valence_top_at": "near k = (0, 0, 0.17)", "conduction_bottom_at": "Γ", "valence_spin_splitting_meV": 10, "conduction_spin_splitting_meV": 0, "conduction_spin_splitting_coefficient_α_eV_Å": "under 0.05"}, "ground_state": {"method": "r²SCAN", "program": "dft", "energy_above_hull_meV_per_atom": 0, "magnetic_order": "none"}, "notes_on_the_results": {"notes": ["Without the coupling, neither edge is a threefold level that lies clear of the other bands, so no split-off energy is given.", "Spins at the valence edge: the band's two branches lie 10 meV apart. The edge lies 0.093 Å⁻¹ from Γ, where time reversal makes them meet, and 5.9 meV higher than the band there. The mean of the two branches is higher at the edge too, and without the coupling the edge already lies 0.08 Å⁻¹ from Γ. So it has been moved by something besides the splitting, and no linear coefficient describes it. Close to Γ the band's branches part by 2αk, with α of 0.12 eV Å along [0 0 1] and next to nothing across it, which doesn't count as the edge's.", "Spins at the conduction edge: the band's two branches lie within 1 meV of each other. Near Γ they have no splitting that is linear in k, or one with a coefficient under 0.05 eV Å."]}, "run_times": {"this_property": ["r²SCAN+SOC single point with band energies (72 atoms, 18 k-points, with a search for the band edges over many further k-points): 9.0 min on 16 vCPUs (AMD EPYC)."]}}